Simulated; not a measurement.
{"series": "Fluorite oxides, in a cell of 32 formula units, as a (111) film at +3% strain", "what_changes": "the host", "about": "These values are gathered from the members' own records, and the series may have further members that aren't given here. A pair of members is compared in the methods that have both. The methods disagree on it if two put it in opposite orders, each by more than any stated margin, and it's otherwise too close to tell if one is within that margin. Signs are counted likewise. A percentage is null where the mean size is within the margin. Agreement between methods doesn't show that they're right.", "quantities": [{"quantity": "the monoclinic (P2₁/c) phase's energy over that of the polar phase in the film's named orientation, in meV per formula unit"}, {"quantity": "the best-oriented polar phase's energy over that of the polar phase in the film's named orientation, in meV per formula unit"}, {"quantity": "the polar phase's gap, in eV", "methods_and_checks": ["DFT, from structures that the learned potential PET-MAD proposed. Each semilocal functional has its own relaxations, and any other method is a single point on those of r²SCAN+rVV10. A film is a bulk cell, strained from its own composition's stress-free polar phase. The gap counts a defect's level. The nearest checks against measurements follow. The HSE06 gap, against a film of Hf0.5Zr0.5O2: 6% too high on 1 value (mark 10%). This met our marks."], "members": [{"member": "Hf0.5Zr0.5O2"}, {"member": "HfO2"}, {"member": "ZrO2"}], "agreement": {"margin": 0.03, "all methods": {"on_each_member's_sign": {"agree": 3, "disagree": 0}, "on_each_pair's_order": {"agree": 3, "disagree": 0}}}}, {"quantity": "the barrier to uniform reversal by the tetragonal structure, in meV per formula unit"}, {"quantity": "the barrier to uniform reversal across the cation planes, in meV per formula unit"}, {"quantity": "the barrier on the lowest free path found, in meV per formula unit"}, {"quantity": "the polarisation that reverses by the tetragonal structure, in μC/cm²", "methods_and_checks": ["DFT, from structures that the learned potential PET-MAD proposed. Each semilocal functional has its own relaxations, and any other method is a single point on those of r²SCAN+rVV10. A film is a bulk cell, strained from its own composition's stress-free polar phase. The nearest checks against measurements follow, for r²SCAN+rVV10. The polarisation by the tetragonal route, against spontaneous ones inferred from Y-doped HfO2 films: 12% off on 3 values (mark 20%). This met our marks. That polarisation, against √3 times the remanent one of (111) HfO2 films with Ce, Y or Zr: 2.1 times as large on 5 values (mark 20%); the changes are 46% off; 2 of 2 go the right way. This missed our marks. A remanent value counts only the part of a film that is polar and switches."], "members": [{"member": "Hf0.5Zr0.5O2"}, {"member": "HfO2"}, {"member": "ZrO2"}], "agreement": {"margin": 0.3, "all methods": {"on_each_member's_sign": {"agree": 3, "disagree": 0}, "on_each_pair's_order": {"agree": 3, "disagree": 0}}}}, {"quantity": "the polarisation that reverses across the cation planes, in μC/cm²", "methods_and_checks": ["DFT, from structures that the learned potential PET-MAD proposed. Each semilocal functional has its own relaxations, and any other method is a single point on those of r²SCAN+rVV10. A film is a bulk cell, strained from its own composition's stress-free polar phase. The nearest checks against measurements follow, for r²SCAN+rVV10. The polarisation by the tetragonal route, against spontaneous ones inferred from Y-doped HfO2 films: 12% off on 3 values (mark 20%). This met our marks. That polarisation, against √3 times the remanent one of (111) HfO2 films with Ce, Y or Zr: 2.1 times as large on 5 values (mark 20%); the changes are 46% off; 2 of 2 go the right way. This missed our marks. A remanent value counts only the part of a film that is polar and switches."], "members": [{"member": "Hf0.5Zr0.5O2"}, {"member": "HfO2"}, {"member": "ZrO2"}], "agreement": {"margin": 0.3, "all methods": {"on_each_member's_sign": {"agree": 3, "disagree": 0}, "on_each_pair's_order": {"agree": 0, "disagree": 0, "too_close_to_tell": 3}}}}]}